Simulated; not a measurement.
{"formula": "RbAgPuBr6", "space_group": "P-31c", "property": "magnetic ground state among collinear orders", "method": {"name": "r²SCAN+U (U = 1 eV on Pu)", "program": "dft", "known_error": "Our tests don't give its error for the magnetic order of a compound of Np or Pu, and it can choose the wrong order, or give one to a crystal that really has none."}, "notes": ["The moments are spins alone, and a site's is that within a sphere whose radius is about 0.4 of its atom's shortest bond.", "The values with spin–orbit coupling rest on a further run, with no atom moved and the spins started along c. All the others leave it out. A small change in an actinide's spin doesn't show that the coupling matters little.", "The moments on plutonium are the spins alone, without the orbital moment, which opposes the spin and is usually as large or larger. The real moments on plutonium, and their order, may be quite different, or they may vanish. With five 5f electrons plutonium's real moment is about 1 μB at most, and with six it is zero, so a larger spin here doesn't mean a larger real moment.", "The ground state's two gaps alone don't show whether spin–orbit coupling has inverted the bands."], "caution": "Some of these results are doubtful; see the notes after them.", "structure": {"cell": {"a": 7.233, "c": 15.463}, "sites": [["Rb", "2b", 0, 0, 0], ["Ag", "2c", "1/3", "2/3", 0.25], ["Pu", "2d", "2/3", "1/3", 0.25], ["Br", "12i", 0.0106, 0.3649, 0.6458]], "relaxed_in": "r²SCAN+U (U = 1 eV on Pu)", "starting_structure": "a calculated one from the Alexandria database"}, "values": {"magnetic_order": "ferromagnetic", "kind_of_order_is_decided_in_this_method": false, "net_moment_μB_per_formula_unit": 4.0, "magnetisation_T": 0.13, "site_moments_μB": {"Pu": 4.06, "Br": -0.04}, "with_spin_orbit": {"sizes_of_spin_moments_μB": {"Pu": 3.85}, "net_spin_moment_μB_per_formula_unit": 3.86}, "without_it_on_the_same_k_points": {"sizes_of_spin_moments_μB": {"Pu": 4.06}, "net_spin_moment_μB_per_formula_unit": 4.0}, "list_of_orders": [{"order": "spins opposed in none of the Pu–Pu pairs at 7.19 Å and all at 8.78 Å", "energy_meV_per_magnetic_atom": 0.0}, {"order": "spins opposed in none of the Pu–Pu pairs at 7.19 Å and half at 8.78 Å", "energy_meV_per_magnetic_atom": 0.0}, {"order": "parallel spins", "energy_meV_per_magnetic_atom": 0}, {"order": "spins opposed in all of the Pu–Pu pairs at 7.19 Å and none at 8.78 Å", "energy_meV_per_magnetic_atom": 0.7}]}, "ground_state": {"method": "r²SCAN+U", "program": "dft", "energy_above_hull_meV_per_atom": 25}, "notes_on_the_results": {"notes": ["By their coarse meshes of k-points, the list's energies can be several meV off.", "The magnetic order is undecided, since the lowest states are too close to rank with confidence. One of them has opposed spins and no net moment, and the values are for another. The spins lie 7.2 Å or more apart and hardly couple, so they would be paramagnetic at all but the lowest temperatures.", "This is the lowest state found from nine collinear starts. The list's distances and energies, per Pu, are from rougher runs with fewer k-points, on the structure relaxed from parallel spins. With the full k-points, and relaxed only where that promised a gain, the best other state lies within 0.1 meV per Pu of it. In the rougher runs, an opposed order at +0.8 meV per Pu has a gap in r²SCAN+U that is 0.06 eV wider than parallel spins'. The list leaves out further states, from +0.7 up.", "An order of the f orbitals strains the crystal by up to 1.1% and shifts atoms by up to 0.05 Å, which is averaged out in the structure that is given.", "The electrons with a U may settle in several states, and this is the lowest that a search found in this cell. The orbitals with a U have less symmetry than the starting structure, and the atoms were free to follow. An order of f orbitals can distort a crystal far more here than it really does. A run that starts from free atoms' orbitals, with high parallel spins, ends instead in another insulating state. That lies 24 meV per atom above the lowest state that a search of the orbitals finds, with both on a starting guess that a learned potential had relaxed and DFT hadn't."]}}